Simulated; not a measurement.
{"property": "adsorption energy", "adsorbate": "SiMe3(NC4H8)", "adsorbate_name": "trimethyl(pyrrolidino)silane", "adsorbate_formula": "C7H17NSi", "surface": "amorphous SiO₂ with 4.1 OH per nm²", "series": ["Adsorption of trimethylsilyl compounds, Me3SiX, on amorphous SiO₂ with 4.1 OH per nm², changing the group X", "Adsorption of SiMe3(NC4H8) on hydroxylated amorphous oxides, changing the oxide", "Adsorption of SiMe3(NC4H8) on the metals, nitrides and oxides that meet in selective deposition, changing the surface", "Adsorption of SiMe3(NC4H8) on amorphous SiO₂, changing how the surface is ended"], "definition": "The energy of the slab with one adsorbate, less those of the relaxed clean slab and the free adsorbate, so that a negative one means binding. It has no zero-point, thermal or spin–orbit term.", "method": "Plane-wave PAW DFT, with a dipole correction and Gaussian smearing of 0.01 eV, extrapolated to none. r²SCAN+rVV10 relaxed the slabs at a cutoff of 570 eV with the Γ point. rev-vdW-DF2, RPBE-D3, HSE06-D3 and ωB97M-V are self-consistent single points on those structures, at 510 eV (570 for ωB97M-V). D3 is the dftd3 library's, with zero damping for RPBE and Becke–Johnson damping for HSE06. The free adsorbate is in a box, at Γ, relaxed from a conformer that the learned potential OrbMol chose. The DFT code's cutoffs are the middle of a smooth edge, and its single points have its search for lower electronic states. The slab's runs have no spin, and that with the adsorbate was tested for a magnetic state.", "slab": "The slab was cut from a glass that the learned potential PET-MAD-S 1.6 quenched from the melt, and that r²SCAN+rVV10 relaxed to zero stress. Its lower part is held, and the cut bonds there are capped with H or OH. That potential chose which silanols to condense, and annealed the top, and r²SCAN+rVV10 then chose among several forms. Its cell has 60 O, 29 Si and 12 H, and one adsorbate on one side, which is 0.69 per nm².", "search": "The learned potential PET-MAD with D3 and another learned potential proposed poses from 240 starts and 48 further moves. DFT took a few steps in 13 trials, and went on to relax 9. The search was for the whole molecule, and didn't look for its reactions, whose products may lie much lower. Starts were put in contact, so a barrier may lie between the gas and a structure here.", "known_errors": "Against 14 measured energies of small molecules on hydroxylated silica, r²SCAN+rVV10 failed our check. It missed them by 0.51 eV on average (95% of their mean), mostly binding too strongly, and changes between like cases by 0.30 eV (326%). The other methods' errors in the energies were 83% in rev-vdW-DF2, 78% in RPBE-D3, 101% in HSE06-D3 and 93% in ωB97M-V. All but one of those cases set a powder against the best site of a small patch of glass, which has deep hollows and strained Si. They leave out additions across a Si–O bond, by a rule made after the first results. On quartz, the one crystal, r²SCAN+rVV10's error was 5%. None of those adsorbates had Si. In 76 adsorptions of molecules on silicon and, less often, its oxide and nitride, mostly weak ones, the mean differences from our values corrected to CCSD(T) were 8% (0.05 eV) for r²SCAN+rVV10, 10% for rev-vdW-DF2, 12% for ωB97M-V, 15% for RPBE-D3 and 17% for HSE06-D3. In 70 random cases, two searches that were at least as thorough as this one differed by over 0.05 eV in five (by up to 1.2 eV, or about 50%), and in a sixth only one of them found a minimum with the molecule whole. So a lower structure is missed in a few per cent or more. In 25 cases, 1.3 to 2 times the area moved the energy by 0.02 eV on average (1%), and 0.19 at most. In 27 cases on nine crystalline faces, a slab half as thick again moved it by 0.01 eV on average (1%) and 0.08 at most, but on rutile TiO₂(110) the thickness moved it by up to 0.3 eV (12%). ", "notes": ["This is one patch of 1.5 nm² of one glass, whose sites differ from each other and from other patches'. It has strained small rings, and hollows about 5 Å deep.", "The energies here count from a higher, metastable form.", "Relaxed again without the slab, the molecule ended 0.01 eV below its first form in r²SCAN+rVV10, and the energies count from that lower one, which needn't be the lower in the other functionals."], "adsorption_energy_eV": {"r²SCAN+rVV10": -1.16, "rev-vdW-DF2": -1.12, "RPBE-D3": -1.2, "HSE06-D3": -1.23, "ωB97M-V": -1.12}, "agreement": "The 5 functionals agree on the sign. They span 0.11 eV, or 9% of r²SCAN+rVV10's value.", "lower_product_from_another_start": {"about": "So in r²SCAN+rVV10 the whole adsorbate is at best metastable. The barrier to this wasn't calculated and may be high, and other products may lie lower.", "binding": "It has become C7H18NSi (with H from the slab, with no bond to the surface). Within the slab 1 O–H bond opened.", "energy_from_the_same_zero_eV": {"r²SCAN+rVV10": -1.19, "rev-vdW-DF2": -1.2, "RPBE-D3": -1.24, "HSE06-D3": -1.24, "ωB97M-V": -1.16}}, "log10_of_the_desorption_rate_per_s": {"about": "Only an estimate, which takes the binding energy for the barrier. Its prefactor of 1e16 per second is assumed, and could be off by two or three powers of ten. Each 0.1 eV of error in the energy is about another, and r²SCAN+rVV10 mostly binds too strongly, so the true rate is probably higher, and may lie outside the range. A reaction may come first.", "150 °C": {"r²SCAN+rVV10": 2, "range_over_the_functionals": [1, 3]}, "300 °C": {"r²SCAN+rVV10": 6, "range_over_the_functionals": [5, 6]}}, "in_r²SCAN+rVV10": {"geometry": {"about": "A bond here is a distance within 0.4 Å of the sum of two covalent radii, or 0.3 Å with H.", "binding": "No atom of it is within bonding distance of the surface. It accepts 1 hydrogen bond.", "hydrogen_bonds_ang": [{"surface O–H···N": 1.51}], "height_of_its_lowest_C_over_the_outermost_O_ang": -0.68, "its_most_changed_bonds_free_and_adsorbed_ang": {"Si–N": [[1.724, 1.775]], "C–N": [[1.465, 1.502], [1.47, 1.492]], "C–C": [[1.525, 1.538], [1.53, 1.522], [1.526, 1.527]]}, "largest_move_in_the_slab_but_for_H_ang": {"O": 0.26}, "shortest_distance_to_its_periodic_images_ang": 6.6}, "parts_of_the_energy_eV": {"straining_the_slab": 0.36, "straining_the_adsorbate": 0.12, "joining_the_two_in_those_shapes": -1.64}, "rVV10's_term_within_the_whole_eV": -0.44, "bader_charges_e": {"net_on_the_adsorbate's_atoms": 0.15, "at_its_closest_bonds_before_and_after": {"surface H (which had bonds to 1 O)": [0.63, 0.62], "adsorbate N (which had bonds to 2 C and 1 Si)": [-1.51, -1.45]}}, "dipole_of_the_free_adsorbate_debye": 0.62, "shift_of_the_vacuum_level_on_adsorption_eV": -0.54, "other_relaxed_structures": [{"binding": "No atom of it is within bonding distance of the surface. It accepts 1 hydrogen bond.", "energy_from_the_same_zero_eV": -1.13}, {"binding": "No atom of it is within bonding distance of the surface, and it has no ordinary hydrogen bond.", "energy_from_the_same_zero_eV": -0.84}], "structure": {"about": "In Å, from the slab's nearest atom, with z along the outward normal.", "cell_ang": [[12.048, 0.0, 0.0], [-0.184, 12.041, 0.0], [0.0, 0.0, 35.0]], "adsorbate": ["Si 0.69 -0.83 2.30", "C -0.75 -2.03 2.25", "H -0.41 -3.06 2.11", "H -1.29 -2.00 3.20", "H -1.46 -1.75 1.47", "C 2.06 -1.51 3.37", "H 2.44 -2.45 3.00", "H 2.89 -0.81 3.45", "H 1.69 -1.68 4.39", "C 0.12 0.83 2.91", "H -0.28 0.74 3.92", "H 0.93 1.57 2.94", "H -0.67 1.23 2.27", "C 2.97 -1.73 -0.68", "C 3.59 -0.64 0.20", "C 2.40 0.28 0.43", "N 1.23 -0.62 0.62", "C 1.54 -1.88 -0.14", "H 2.95 -1.40 -1.72", "H 3.52 -2.67 -0.64", "H 3.94 -1.06 1.15", "H 4.43 -0.14 -0.27", "H 2.52 0.94 1.30", "H 2.24 0.92 -0.44", "H 0.81 -2.01 -0.95", "H 1.45 -2.75 0.51"], "nearest_atoms_of_the_slab": ["H 0.00 0.00 0.00", "H -1.11 -3.46 0.28", "O 1.90 2.34 -2.50", "O 1.62 -0.27 -3.54", "O -0.90 0.42 -0.40", "O -0.92 -4.13 -0.37", "H -2.69 0.03 -0.36", "O 1.89 -2.93 -3.96", "O 0.10 2.89 -0.76", "O -1.39 -3.04 -2.76", "O 6.15 -4.12 -1.22", "Si 1.10 3.60 -1.82", "Si 1.10 1.29 -3.46", "H 7.53 -1.15 -0.12", "Si 1.23 -1.53 -4.51", "Si -0.89 1.72 -1.34", "O 7.19 -2.06 0.00", "O 2.88 -5.26 -2.91", "Si -1.83 -4.18 -1.70", "O -3.63 0.18 -0.60", "O -0.41 1.33 -2.88", "O 7.07 2.43 -0.77", "O 4.68 -6.21 -1.24", "O 2.22 4.64 -1.30", "Si 7.29 -2.98 -1.31", "O -0.39 -1.58 -4.62"]}}, "orbital_levels_from_the_vacuum_eV": {"about": "A thin slab's edges differ from a thick crystal's, and may be those of either face. An empty level within 1.2 eV of the vacuum is left out.", "r²SCAN+rVV10": {"clean_slab_over_the_whole_zone": {"highest_filled": -8.15, "lowest_empty": -1.94}, "free_adsorbate": {"highest_filled": -4.74}, "with_the_adsorbate_on_the_mesh": {"highest_filled": -6.14, "lowest_empty": -1.38, "shares_of_those_on_the_adsorbate": [0.8, 0.06]}}, "HSE06": {"clean_slab_over_the_whole_zone": {"highest_filled": -9.09, "lowest_empty": -1.75}, "free_adsorbate": {"highest_filled": -5.44}, "with_the_adsorbate_on_the_mesh": {"highest_filled": -6.82, "shares_of_those_on_the_adsorbate": [0.81]}}}, "runs_below": "They are those on the slab with its adsorbate, and any that ran out of memory. The references' had like inputs, and are left out with their warnings. The first steps were stopped after six on purpose, which the DFT code can call a failure.", "run_times": ["run in the DFT code that needed more memory, 6 runs: 47 to 124 s each on 8 vCPUs (AMD EPYC).", "relaxations with a learned potential, and not DFT (127 atoms): 59 s on one shared H100.", "search for poses with the learned potential PET-MAD-S 1.6.0 and D3 (127 atoms): 2,184 s on 16 vCPUs (AMD EPYC).", "r²SCAN+rVV10 first steps from several poses in the DFT code, 4 runs (127 atoms): 246 to 525 s each on 8 vCPUs (AMD EPYC).", "r²SCAN+rVV10 relaxation, 9 runs (127 atoms): 199 to 649 s each on 8 vCPUs (AMD EPYC).", "r²SCAN+rVV10 single point, 4 runs (127 atoms): 45 to 106 s each on 16 vCPUs (AMD EPYC).", "rev-vdW-DF2 and RPBE single points, 2 runs (127 atoms): 53 s each on 8 vCPUs (AMD EPYC).", "HSE06 single point, 2 runs (127 atoms): 12 to 14 s each on one H200.", "ωB97M-V single point, 2 runs (127 atoms): 21 to 22 s each on one H100."]}